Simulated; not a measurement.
{"film": "amorphous In–Ga–Zn oxide (In:Ga:Zn = 3:2:1)", "defect": "one added H", "method": "Plane-wave PAW DFT in VASP 6.6.1, with the potentials In_d, Ga_d_GW, Zn, O and H, at 450 eV, in a periodic amorphous cell of about 72 metal atoms, made self-consistent at the one k-point (¼, ¼, ¼). Each run begins with a rough one in PBEsol, which in a charged cell gives a BRMIX warning, as it starts from neutral atoms. Every run is a single point at a structure that r²SCAN relaxed in our DFT code, in a cell that a learned potential had quenched. A defect's structure is a minimum from a search about one site. It needn't be the lowest there, nor its charge the stable one. The cell has one defect for about 100 O, and a uniform background cancels any charge. Its O are matched to the perfect film's by the least movement, which also names any vacant site, and a distance from the defect is from the nearest of that site and its H. r²SCAN and LAK are meta-GGAs, and HSE06 is a screened hybrid. A shift is a core electron's binding energy, as XPS sees it, less its element's mean in the perfect cell. An initial-state shift has no hole, and is that of the depth of r²SCAN's 1s level, for the metals too. A shift with the hole comes from the cost in total energy of taking an electron from one atom's O 1s, In 3d, Ga 2p or Zn 2p shell and out of the cell, while the valence electrons relax, without spin, and the atoms and the other core electrons are held. That cost less the 1s level's depth is set against its mean over eight O, or two atoms of that metal, drawn at random from the perfect cell, and the difference is added to the initial-state shift. A defect's cell is aligned with the perfect one on the levels of the half of the atoms that lie furthest from the defect. The atoms described are any hydroxyl's O, the nearest metal to any H on metal and, where electrons are trapped, the nearby metal or pair of metals whose spheres gain most s electrons in r²SCAN. Beside an H, those must also match the metals that hold the electrons in our DFT code. If that leaves no O or no metal, the most changed one is added, which is that within 4 Å whose 1s level the defect moves most, up or down. In, Ga and Zn count as bonded to O within 2.65, 2.35 and 2.5 Å, and to H within 2.45, 2.2 and 2.25, and H to O within 1.3.", "film's_making": "The film is modelled by 8 cubic, periodic and stoichiometric cells of 174 atoms, with no surface and no hydrogen of their own. A learned potential cooled each from a melt, at 10 K/ps from 1,900 to 700 K, at no pressure. r²SCAN relaxed the cells to zero pressure, though a cube keeps a shear stress of about 1 GPa, and aged them: it put a vacancy (neutral, and +2) or a proton at each O, or a hydride beside each metal atom, relaxed, undid that and relaxed again, and kept any form that was over 0.04 eV lower with no O–O or metal–metal bond. A wider search can still find lower ones. A sputtered or ALD film isn't made so, and its structure may differ.", "known_errors": "An initial-state shift can have the wrong sign beside a defect: in our first 450 or so defects, r²SCAN's hole added 0.4 to 1.0 eV at a hydroxyl, and took 0.3 to 1.0 eV from a metal with trapped electrons, 0.2 ± 0.1 from a hydride's metal and 0.1 ± 0.2 from an O beside a vacancy. Beside a charged defect that was alone, with no free carriers, the shifts would be roughly 0.2 eV higher for each positive charge and lower for each negative one, which can be 100% of them, and that isn't added. The few drawn atoms leave the zero of the shifts with a hole unsure by about 0.04 eV, or 8% of a shift of 0.5 eV. In five defects' cells, a cutoff of 600 eV or four k-points moved r²SCAN's shifts by at most 0.01 eV, or 2% of their mean size. Between gases, such shifts were within about 5% of those of PySCF with all electrons, though each metal had only two or three gases. No larger cell was tried, and no second code has repeated a film.", "lab_check": "Against hydroxyls' measured O 1s shifts in eight crystalline hydroxides and oxyhydroxides, r²SCAN's were 14% (0.16 eV) off on average, mostly too small, which passes our bar of 25%. LAK's and HSE06's were 12% off. In amorphous InGaZnO₄, ZnGa₂O₄ and ZnAl₂O₄, seven separations of O 1s from a metal's line, less the same in that metal's own oxide, were 92% (0.23 eV) off in r²SCAN, which misses that bar, though the sources themselves scatter by 0.1 to 0.3 eV. The shifts of metal–metal bonds in GaSe and InSe had the right sign and were 33% too small, but are too few for a test. No shift at a vacancy or a hydride was checked.", "series": "XPS shifts: added H atoms in amorphous In–Ga–Zn oxide (In:Ga:Zn = 3:2:1)", "cell": {"name": "cell 1, site 94", "atoms_with_no_defect": "In36 Ga24 Zn12 O102", "side_Å": 13.07, "film's_density_g/cm³": 6.15}, "charge": "−1", "hydrogen_is": "a hydroxyl", "atoms_within_4_Å_of_the_defect_or_described_below,_by_their_numbers_in_this_cell,_xyz_in_Å": "H 174: 0.00 0.00 0.00; O 87: 0.67 -0.72 -0.02; O 121: -1.07 1.35 0.40; In 16: 2.46 -0.02 0.70; O 168: -1.81 -1.57 1.17; In 24: 0.00 -2.68 0.57; In 31: -0.02 1.81 2.31; In 23: -2.94 -0.07 -0.09; Ga 58: -1.15 2.92 -0.50; O 131: 2.03 1.69 1.84; O 167: -0.35 0.12 3.42; O 94: 1.54 -0.06 -3.11; Ga 42: -1.81 -0.86 2.88; O 84: -1.06 0.67 -3.29; O 96: 0.36 -3.16 -1.53; O 90: 3.18 1.41 -0.96; O 145: -2.91 -1.71 -1.40; In 5: 0.97 -1.99 -3.03; O 147: 0.41 -2.78 2.72; In 17: -4.96 0.10 1.88", "about_this_form": ["In r²SCAN this form's highest filled level lies over the conduction edge or within 0.3 eV of it, so in a larger cell the band may take its electrons.", "Its H is bonded as at charge +1, and metals nearby trap the two further electrons. Except in Ga-rich films with no In, such forms nearly always lie over their site's form at +1 in HSE06, even with the Fermi level at the conduction edge."], "atoms": [{"line": "O 1s of atom 87", "is": "a hydroxyl's O", "neighbours_(and_how_many_O_each_metal_has)": "In at 2.04 Å (5 O), In at 2.16 Å (6 O); H at 0.984 Å", "from_the_defect_Å": 0.98, "in_the_perfect_film": "In at 2.03 Å (5 O), In at 2.12 Å (6 O), In at 2.12 Å (5 O)", "moved_from_there_Å": 0.26, "initial-state_shift_in_r²SCAN_eV": 0.58, "of_which_the_change_from_the_perfect_film_eV": 0.73, "shift_with_the_hole_eV": {"r²SCAN": 1.28, "LAK": 1.41, "HSE06": 1.3}}, {"line": "In 3d of atom 23", "is": "a metal with a share of the trapped electrons", "neighbours": "O at 2.10, 2.25, 2.33 and 2.40 Å; nearest metal In at 2.82 Å", "from_the_defect_Å": 2.94, "in_the_perfect_film": "O at 2.07, 2.12, 2.13, 2.17 and 2.23 Å; nearest metal In at 3.20 Å", "moved_from_there_Å": 1.77, "s_electrons_gained_in_r²SCAN": 0.17, "initial-state_shift_in_r²SCAN_eV": 0.43, "of_which_the_change_from_the_perfect_film_eV": 0.26, "shift_with_the_hole_eV": {"r²SCAN": -0.18, "LAK": -0.17, "HSE06": -0.25}}, {"line": "In 3d of atom 17", "is": "a metal with a share of the trapped electrons", "neighbours": "O at 2.10, 2.16, 2.22 and 2.31 Å; nearest metal In at 2.82 Å", "from_the_defect_Å": 5.3, "in_the_perfect_film": "O at 2.03, 2.08, 2.12, 2.33 and 2.36 Å; nearest metal In at 3.28 Å", "moved_from_there_Å": 0.29, "s_electrons_gained_in_r²SCAN": 0.09, "initial-state_shift_in_r²SCAN_eV": -0.01, "of_which_the_change_from_the_perfect_film_eV": -0.36, "shift_with_the_hole_eV": {"r²SCAN": -0.58, "LAK": -0.62, "HSE06": -0.68}}], "other_atoms_within_4_Å": {"columns": "the atom (and its neighbours), its distance from the defect in Å, its initial-state shift in r²SCAN, and the change in that from the perfect film, in eV", "rows": ["O 121 (In2Ga) 1.76 0.56 0.02", "In 16 (5 O) 2.55 0.26 0.04", "O 168 (In2GaZn) 2.67 0.09 0.02", "In 24 (6 O) 2.74 -0.35 0.05", "In 31 (5 O) 2.93 0.43 0.09", "Ga 58 (4 O) 3.18 0.24 -0.10", "O 131 (In2Ga) 3.22 0.44 -0.01", "O 167 (In2Ga) 3.44 -0.15 -0.08", "O 94 (In2Ga) 3.47 -0.71 -0.12", "Ga 42 (4 O) 3.51 -0.27 -0.10", "O 84 (Ga3, was InGa2) 3.52 -0.20 -0.34", "O 96 (In3, was In3Ga) 3.53 -0.46 -0.15", "O 90 (In3Zn) 3.61 -0.09 -0.01", "O 145 (In2Zn) 3.65 -0.61 -0.01", "In 5 (5 O) 3.75 -0.16 -0.09", "O 147 (In2Ga) 3.91 -0.27 0.01"]}, "initial-state_shifts_in_r²SCAN_of_the_cell's_101_O_other_than_a_hydroxyl's": {"mean_change_from_the_perfect_film_of_the_10_within_4_Å_eV": -0.07, "greatest_eV": {"here": 0.92, "at_the_same_sites_in_the_perfect_film": 1.12}, "number_over_+0.8_eV": {"here": 3, "at_the_same_sites_in_the_perfect_film": 1}}, "rough_addition_to_the_shifts_beside_the_defect_if_it_were_alone,_with_no_background_or_free_carriers,_as_a_point_charge_in_the_film's_calculated_static_permittivity_eV": -0.19, "mean_seconds_for_one_hole_on_16_vCPUs,_with_the_last_two_starting_from_r²SCAN's_orbitals": {"the start in PBEsol": 258, "r²SCAN": 445, "LAK": 551, "HSE06": 2879}, "run_times": ["r²SCAN ground state, with core levels and field gradients, in VASP, 2 runs (174 to 175 atoms): 588 to 734 s each on 16 vCPUs (AMD EPYC, Intel Xeon).", "single points with a core hole in r²SCAN, then LAK, then HSE06, in VASP, 3 runs (175 atoms): 3,621 to 5,134 s each on 16 vCPUs (AMD EPYC, Intel Xeon).", "LAK ground state, with core levels and field gradients, in VASP (175 atoms): 663 s on 16 vCPUs (Intel Xeon).", "HSE06 ground state, with core levels and field gradients, in VASP (175 atoms): 3,658 s on 16 vCPUs (AMD EPYC)."]}